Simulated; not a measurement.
{"formula": "ScMnPt6", "space_group": "P4/mmm", "property": "optical response and colour of a metal", "method": {"name": "r²SCAN", "program": "dft", "known_error": "In our tests on 21 metals, its reflectance near 633 nm missed the measured one by 4 percentage points in the median, but by 19 to 28 in copper, TiN and AuAl₂, and in an earlier test by 38 in VN."}, "notes": ["The spectrum is that of independent particles, without local fields or spin–orbit coupling. The free electrons' damping isn't calculated, but taken as 0.1 eV. The transitions between bands are smeared by 0.1 eV, and their lifetimes, which would smooth peaks and dips, are left out.", "A reflectance is a flat surface's at normal incidence, and the colour is that of its mirror reflection in daylight. They and ε are means over polarisations. The film is free-standing and has that mean ε, and the sunlight is AM1.5G. The sphere is far smaller than the wavelength, and a value for a range is a mean over photon energy. The dip is the lowest clear local minimum from 390 to 750 nm, and its place is only rough.", "These are the figures of the magnetic order that is given, and can change much with that order. The plasma energy and colour can be far off if the moments are false.", "The lowest plasmon is taken as the first energy at which ε₁ rises through zero with an ε₂ under 2, or under 5 if that zero is sharp.", "The remaining notes are on the crystal's structure and ground state.", "r²SCAN can give a metal moments that are too large, or that the real one lacks, and can choose the wrong order."], "structure": {"cell": {"a": 3.942, "c": 7.91}, "sites": [["Sc", "1a", 0, 0, 0], ["Mn", "1b", 0, 0, 0.5], ["Pt", "1c", 0.5, 0.5, 0], ["Pt", "1d", 0.5, 0.5, 0.5], ["Pt", "4i", 0, 0.5, 0.2541]], "relaxed_in": "r²SCAN", "starting_structure": "a calculated one from the Alexandria database"}, "values": {"unscreened_plasma_energy_of_free_electrons_eV": 5.16, "least_unscreened_plasma_energy_over_polarisations_eV": 4.73, "polarisation_of_plasmon_and_onset": "across c", "lowest_plasmon_eV": null, "interband_onset_eV": null, "reflectance_percent": {"450 nm": 62, "550 nm": 58, "633 nm": 55, "650 nm": 54}, "permittivity_at_633_nm": {"ε1": 8.0, "ε2": 27}, "dip_in_reflectance": {"wavelength_nm": 690, "reflectance_percent": 54}, "interband_ε2": {"0.5 eV": 45, "0.75 eV": 41, "1 eV": 34, "1.25 eV": 30, "1.5 eV": 25, "2 eV": 27, "3 eV": 24, "5 eV": 7.5}, "colour_CIELAB": {"L*": 81, "a*": -1, "b*": -4, "C*": 4}, "sunlight_absorbed_by_an_opaque_piece_percent": 38, "daylight_through_a_10_nm_film_percent": 14, "width_of_hyperbolic_range_eV": 0.0, "absorption_of_a_small_sphere_in_water_um2_per_um3": {"400 to 700 nm": 9.0, "700 to 1350 nm": 4.9}, "mean_interband_ε2_from_800_to_2500_nm": 34}, "ground_state": {"method": "r²SCAN", "program": "dft", "energy_above_hull_meV_per_atom": 7, "magnetic_order": "ferromagnetic"}, "notes_on_the_results": {"notes": ["The free electrons' plasma energy is 5.16 eV (5.4 across c and 4.7 along c). The plasmon is given for light polarised across c, where the crystal conducts best. That polarisation's ε₁ first rises through zero at 1.45 eV, but with an ε₂ of 25 that is too damped to count as a plasmon. That polarisation has no plasmon up to 24 eV.", "Up to 8 eV, the mean ε₂ of the transitions between bands has local peaks of 30 at 2.4 eV and 13 at 4.2 eV. For light polarised across c, the ε₂ of the transitions between bands is already over 1 at 0.3 eV, the lowest energy that is looked at, so no onset is given.", "The absorption of a small sphere of it in water has no strong, clear peak between 0.5 and 5 eV, but rises to 68 μm² per μm³ by 5 eV. The sphere's plasmon needs ε₁ near −3.5 and a small ε₂.", "From 1.22 eV to 1.27 eV, ε₁ is negative for one polarisation and positive for another. But to count as hyperbolic it has to be larger in size than ε₂ in both, and no such range is 0.05 eV wide. Within that stretch it comes nearest at 1.24 eV, where ε is −4.4 + 30i across c and 0.26 + 33i along c."]}, "run_times": {"this_property": ["r²SCAN single point with independent-particle optics (8 atoms, 800 k-points, 78 empty bands, spin-polarised): 73 min on 4 vCPUs (AMD EPYC)."]}}